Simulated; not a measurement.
{"formula": "Hg", "space_group": "R-3m", "property": "band gap", "method": {"name": "HSE06, without phonons or spin–orbit coupling", "program": "dft", "known_error": "In our tests HSE06 closed several narrow gaps, of up to 0.3 eV, and an optical one of 0.75 eV. A zero can also be false where the real crystal has a lower symmetry."}, "notes": ["The remaining notes are on the crystal's structure and ground state.", "A real form can lie above another if it is made at high pressure or temperature. DFT can also misrank two forms, as r²SCAN puts rutile above anatase, and hcp Co above bcc."], "caution": "The crystal's structure or ground state is in some doubt; see the notes after the results.", "values": {"band_gap_eV": 0.0, "band_gap_with_spin_orbit_eV": null}, "measured": ["Measured: band gap 0 eV (solid, a metal, no gap)."], "structure": {"cell": {"a": 3.953, "c": 5.983}, "sites": [["Hg", "3a", 0, 0, 0]], "relaxed_in": "r²SCAN", "starting_structure": "a measured one from the Crystallography Open Database"}, "ground_state": {"method": "r²SCAN", "program": "dft", "energy_above_hull_meV_per_atom": 6, "band_gap_eV": 0.0, "band_gap_with_spin_orbit_eV": 0.0, "magnetic_order": "none"}, "notes_on_the_results": {"notes": ["HSE06 with spin–orbit coupling wasn't run, since so plain a metal would have no gap with it either.", "The remaining notes are on the crystal's structure and ground state.", "The crystal's relaxation moved far from the starting structure.", "Its volume ends 16% larger and its cell's a ends 14% longer than in the measured structure from which it began, which is beyond the usual error.", "The crystal lies 6 meV per atom above another structure of this formula, one from the Materials Project in space group I4/mmm."]}, "run_times": {"this_property": ["HSE06 single point with band energies (1 atom, 9×9×9 k-mesh, bands at 7 k-points): 9 s on 16 vCPUs (AMD EPYC)."]}}